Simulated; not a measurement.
{"step": "Hf(NH3)Cl3* → Hf(HCl)(NH2)Cl2*", "face": "HfN(100)", "about": "Part of a network of reactions for the thermal atomic layer deposition of HfN on itself. The slab was cut from the crystal at rev-vdW-DF2's lattice (a = 4.529 Å), and is 6.9 Å thick, with its lowest 50% of atoms held and Hf and N outermost. In rev-vdW-DF2 it had the lowest surface energy of 6 endings with the film's own formula, of 6 low-index faces that aren't polar, each in its smallest cell. In rev-vdW-DF2's tests of this slab with Cl, CO and an adatom, a finer k-mesh than the energies' moved an energy of adsorption by up to 0.02 eV (1.1%), a wider cell (where the site was the same) by 0.01 eV (0.6%), and more held layers by 0.07 eV (3.0%), where the percentages are of those energies' mean size. Its low work function can bring the program's warning of density in the vacuum, but 7.5 Å more vacuum moved the energies of NH₃, NH₂ and Br by at most 0.001 eV (0.1% of their binding). Vibrations are taken on a rigid slab, so by the reduced mass the stretch of a bond to one of its N, other than H's, can be a quarter or more too low.", "method": "Plane-wave PAW DFT in our DFT code. rev-vdW-DF2 made the structures and vibrations, from starts that learned potentials proposed, and r²SCAN+rVV10, optB88-vdW and RPBE are single points on those structures. optB88-vdW is close kin to rev-vdW-DF2, so their agreement shows little, and RPBE has no dispersion, so it binds large fragments too weakly. A star marks what is adsorbed. Each fragment is alone in its cell on a clean face, where a film that grows is crowded and rough. Energies are electronic, with no zero-point energy unless they say so. The slab is Hf40N40, with its lowest 40 atoms held, in a cell of 1.03 nm² by 25 Å, with a dipole correction. Its k-mesh is 2×2 shifted for structures and 3×3 for energies, which are extrapolated from a Gaussian smearing of 0.2 eV. Each energy had a search for lower electronic states. rev-vdW-DF2's also tested for a magnet, and the other methods have spin only where it found one. Wavenumbers are with the slab held still, so by the reduced mass the stretch of a bond to one of its atoms is too low, by up to about half where that atom is much the lighter. Reactants and products are each at their lowest found, and apart, from runs that aren't among those timed here. Atoms count as bonded within 1.22 times the sum of their covalent radii plus 0.1 Å, and hollows of different stacking aren't told apart.", "search": "The learned potential PET-MAD began 18 scans and 40 guesses with the bonds half made, and refined the lowest, which it also tried at 24 other places. Another learned potential climbed from 32 copies of the lowest tops. DFT tried 1 of the lowest paths, and a lower one may exist. Moves between sites and conformers are taken to be faster than the step. One calculator jumped between all these structures, which is the likely cause of any warning on its trajectory's energy.", "known_errors": ["Against 15 barriers of small molecules on Ru, Rh, Ir and NiAl, derived from measurements (three are those of functionals that match molecular beams, one of them RPBE), the mean absolute error was 0.41 eV (46% of the mean size) in rev-vdW-DF2, 0.50 (55%) in r²SCAN+rVV10, 0.35 (39%) in optB88-vdW and 0.16 (18%) in RPBE. On average rev-vdW-DF2 put the 7 from the gas 0.56 eV (77%) too low, the 5 splittings on the surface 0.29 eV (31%) too low and the 3 recombinations 0.28 eV (22%) too high. In rev-vdW-DF2, 29 differences between them of over 0.2 eV (0.87 on average) were 58% off, and 86% had the right sign. So rev-vdW-DF2 missed our pass mark (0.2 eV and 25%, with differences under 50% off and 85% right in sign). RPBE met it. Trends between faces are barely tested. No measured case had a halogen, a precursor or a large ligand, or was on Mo or a silicide.", "In all 26 whole reactions that were checked against tabulated enthalpies (of metal halides, carbonyls and RuO₄), all four methods put the way from the gaseous precursor to the film too far uphill, by a mean 1.6 to 1.9 eV a molecule (47% to 57% of the mean size). Their spread doesn't show this error, and how it's shared among the steps is unknown.", "A random 162 steps were searched again on PET-MAD alone, about three times as hard and from another seed. In rev-vdW-DF2 its top was over 0.1 eV lower (about 14% of a typical barrier) in 24, and that much higher in 11. Only 10 of the lower ones were converged saddles that lead to the products, and those were at most 0.5 eV lower.", "As a test of the program alone, VASP made r²SCAN+rVV10 single points on the same structures for 1099 steps of smaller fragments without spin. Its barriers differed from our DFT code's by a mean 0.004 eV (0.6% of their mean size), and by at most 0.03."], "outcome": "The top is a saddle that was converged on DFT's forces, with a negative curvature along its mode. DFT relaxations from its two sides gave the structures before and after it. Those could stop at 0.05 eV/Å, so either may be a shelf and no true minimum.", "top_above_the_reactants_eV": {"rev-vdW-DF2": 1.67, "r²SCAN+rVV10": 1.71, "optB88-vdW": 1.68, "RPBE": 1.65, "range": "0.06 eV, 4% of their mean size (0.04 eV without RPBE)"}, "reaction_energy_eV": {"rev-vdW-DF2": 1.61, "r²SCAN+rVV10": 1.64, "optB88-vdW": 1.62, "RPBE": 1.57, "range": "0.07 eV, 4% of their mean size (0.03 eV without RPBE)", "signs": "agree"}, "rates": {"about": "By transition-state theory, at kT/h over the highest in free energy of the top and the two sides, with no tunnelling, diffusion or count of equivalent paths. Where two fragments meet, a constant is per site, and is to be multiplied by both coverages. The adsorbate's atoms vibrate harmonically on a rigid slab, with imaginary modes and those under 50 cm⁻¹ raised to that, which understates the entropy of what is loosely bound.", "°C": [200, 300, 400], "forward": {"rev-vdW-DF2_zero_point_change_to_the_top_eV": -0.15, "rev-vdW-DF2_prefactor_over_the_top_at_300_°C_per_s": "4.5e+12", "log10_rate_constant_per_s": {"rev-vdW-DF2": [-3.7, -0.8, 1.3], "r²SCAN+rVV10": [-4.0, -1.1, 1.0], "optB88-vdW": [-3.8, -0.9, 1.2], "RPBE": [-3.4, -0.6, 1.4], "range": [0.6, 0.5, 0.4], "range_without_RPBE": [0.3, 0.3, 0.3]}}, "backward": {"rev-vdW-DF2_zero_point_change_to_the_top_eV": -0.01, "rev-vdW-DF2_prefactor_over_the_top_at_300_°C_per_s": "2.7e+12", "log10_rate_constant_per_s": {"rev-vdW-DF2": [11.9, 12.0, 12.1], "r²SCAN+rVV10": [11.9, 12.0, 12.1], "optB88-vdW": [11.8, 12.0, 12.0], "RPBE": [11.7, 11.9, 12.0], "range": [0.2, 0.1, 0.1], "range_without_RPBE": [0.1, 0.0, 0.1]}}}, "in_rev-vdW-DF2": {"apart": {"Hf(NH3)Cl3*": "Hf to 4 Hf and 1 N; Cl to 1 Hf (×3)", "Hf(HCl)(NH2)Cl2*": "Hf to 4 Hf and 1 N; Cl to 1 Hf (×2); N to 1 Hf"}, "along_the_path": {"before": {"eV_against_the_top_on_the_structures_mesh": -1.67, "parting_N5–H8_Å": 1.02, "forming_Cl3–H8_Å": 3.0, "bonded": "Hf to 4 Hf and 1 N; Cl to 1 Hf (×3)"}, "top": {"eV_against_the_top_on_the_structures_mesh": 0.0, "parting_N5–H8_Å": 2.32, "forming_Cl3–H8_Å": 1.31, "bonded": "Hf to 4 Hf and 1 N; Cl to 1 Hf (×2); N to 1 Hf"}, "after": {"eV_against_the_top_on_the_structures_mesh": -0.02, "parting_N5–H8_Å": 2.93, "forming_Cl3–H8_Å": 1.3, "bonded": "Hf to 4 Hf and 1 N; Cl to 1 Hf (×2); N to 1 Hf"}}, "at_the_top": {"bonds_to_the_slab_Å": {"Hf1–N(s)": [2.1], "Hf1–Hf(s)": [3.09, 3.13, 3.15, 3.21], "Cl2–Hf(s)": [2.62], "Cl4–Hf(s)": [2.64], "N5–Hf(s)": [2.31]}, "own_bonds_Å": {"Hf1–Cl2": 2.57, "Hf1–Cl3": 2.83, "Hf1–Cl4": 2.51, "Hf1–N5": 2.21, "N5–H6": 1.03, "N5–H7": 1.03, "Cl3–H8": 1.31}, "bader_charge_e": -0.52, "bader_charges_e": {"Hf1": 1.61, "Cl2": -0.73, "Cl3": -0.32, "Cl4": -0.73, "N5": -1.33, "H6": 0.34, "H7": 0.33, "H8": 0.31}, "work_function_eV": {"clean": 2.87, "with_it": 3.01}, "d_band_centre_of_the_bonded_atoms_when_clean_eV": 1.44, "moment_of_the_cell_μB": 0.55, "largest_move_of_a_slab_atom_Å": 0.14, "wavenumbers_cm-1": "202i 33 65 67 79 94 102 125 145 161 173 183 227 256 270 358 451 512 656 687 1458 2612 3304 3387", "structure_Å": "Hf1 0.00 0.00 2.11; Cl2 0.99 2.33 2.59; Cl3 -0.48 -0.38 4.87; Cl4 2.19 -1.12 2.60; N5 -1.97 0.98 2.30; H6 -2.06 1.92 2.72; H7 -2.81 0.44 2.55; H8 -1.54 0.28 4.47; Hf(s) 1.05 2.16 -0.02; Hf(s) 2.08 -0.94 -0.03; Hf(s) -2.04 1.12 -0.01; Hf(s) -1.03 -1.99 -0.02; N(s) 0.02 0.10 0.01"}}, "run_times": ["a search for a fragment's poses with the learned potential PET-MAD (88 atoms): 668 s on 16 vCPUs (AMD EPYC).", "a search for a step's saddles with the learned potential PET-MAD (88 atoms): 1,299 s on 16 vCPUs (AMD EPYC).", "rev-vdW-DF2 search for a saddle and its ends in our DFT code, with the learned potential PET-MAD choosing the steps (88 atoms): 1,472 s on 16 vCPUs (AMD EPYC).", "rev-vdW-DF2 relaxation of a slab in our DFT code (80 atoms): 41 s on 16 vCPUs (AMD EPYC).", "rev-vdW-DF2 single point on a slab in our DFT code, with a search for lower electronic states, 3 runs (80 to 88 atoms): 50 to 641 s each on 16 vCPUs (AMD EPYC, Intel Xeon).", "r²SCAN+rVV10 single point on a slab in our DFT code, with a search for lower electronic states, 2 runs (80 to 88 atoms): 185 to 1,456 s each on 16 vCPUs (AMD EPYC, Intel Xeon).", "optB88-vdW single point on a slab in our DFT code, with a search for lower electronic states, 2 runs (80 to 88 atoms): 68 to 556 s each on 16 vCPUs (AMD EPYC).", "RPBE single point on a slab in our DFT code, with a search for lower electronic states, 2 runs (80 to 88 atoms): 60 to 546 s each on 16 vCPUs (AMD EPYC).", "searches for saddles and their ends with a learned potential, and not DFT (88 atoms): 32 s on one shared H100.", "rev-vdW-DF2 force constants of an adsorbate by finite differences in our DFT code, 2 runs (88 atoms): 1,011 to 2,924 s each on 16 vCPUs (Intel Xeon)."]}